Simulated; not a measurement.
{"material": "amorphous SiO₂/largely crystalline HfO₂ with an oxide layer of 75% Sn and 25% Nb", "family": "dipole layers between amorphous silica and largely crystalline hafnia", "design": {"dopant": "Sn", "codopant": "Nb", "share": 25}, "added_cations_1e14_per_cm2": {"Nb": 1.81, "Sn": 5.44}, "method": "Learned potentials made this structure. NEP89 quenched the two films, and PET-MAD relaxed them, and then, with every mass set to 25 u, melted the middle of the stack at 5000 K, held it at 3200 K for 4.5 ps, cooled it to 1400 K in 9 ps and then to 100 K, and relaxed it. r²SCAN at 500 eV (PAW, Γ point, dipole correction) then relaxed it for up to 12 steps, towards 0.12 eV/Å. Atoms tagged 0 stayed where the potentials put them, and those tagged 2 moved as one body. The undoped stacks' and crystalline oxides' values were calculated beforehand in the DFT code, with the same PAW files. A threshold shift is the vacuum step of a blank, which is the same stack with a layer of HfO₂, less this stack's.", "check_against_measurements": "This method missed its check: for six elements, differences between mean shifts were 0.32 V off, where 0.25 was allowed and predicting no change gives 0.44. That supports a large change's direction, and not its size. The other quantities are unchecked. No measured shift was compared for Nb. No measured shift was compared for Sn.", "limits": "There is no silicon channel, gate metal or fixed charge, and the layer was put at the interface by hand. The potentials have no explicit long-range electrostatics. PET-MAD's energies favour large dipoles more than r²SCAN's do, so it probably exaggerates differences between layers. The slab's free faces can set its gap. The melt's height is fixed by an assumed volume for each oxide, which the added thickness mostly repeats.", "note": "This is one small glass. Its step scatters from glass to glass by 0.6 to 1.2 V, depending on the layer, so only the mean of many is a prediction. A state's shares are as the DFT code divides it among the atoms, and another division would give other shares.", "zero_of_the_shifts": "The blank only adds HfO₂ to HfO₂, which should shift nothing, yet its vacuum step lies 0.26 ± 0.05 V from that of the stack with no layer, for an unknown cause. So the zero of these shifts is unsure by about that much, and those from the blank were mostly more negative than the measured ones. This layer's mean shift is negative from the blank and positive from the stack with no layer, so the calculation doesn't show which way it moves a threshold.", "threshold_shift_of_all_cells_V": {"mean": -0.129, "standard_error": 0.076, "cells": 112, "mean_from_the_stack_with_no_layer": 0.129}, "r2SCAN": {"vacuum_step_hafnia_less_silica_eV": -1.363, "slab_gap_eV": 1.869, "highest_filled_state_shares": {"O": 0.95, "Si": 0.0, "Hf": 0.05, "Sn": 0.0, "Nb": 0.0}, "lowest_empty_state_shares": {"O": 0.54, "Si": 0.02, "Hf": 0.02, "Sn": 0.39, "Nb": 0.03}, "threshold_shift_V": -0.297, "largest_force_left_eV_per_angstrom": 0.083, "dopants": {"Nb": {"effective_coordination_number": 5.21, "oxygen_bond_angstrom": 1.94, "share_of_its_oxygens_on_Si": 0.55, "share_of_its_oxygens_on_Hf": 0.27}, "Sn": {"effective_coordination_number": 4.67, "oxygen_bond_angstrom": 2.002, "share_of_its_oxygens_on_Si": 0.22, "share_of_its_oxygens_on_Hf": 0.65}}, "Si_O_Si_bridges": 40, "oxygens_on_one_Si": 15, "O_O_bonds": 0}, "structure_from_the_learned_potentials": {"cell_angstrom": [10.5, 10.5, 29.0], "elements": "O O O O O O Si O O O O Si O Si O O O O O O Si Si O O O Si O O Si Si O O Si O O O Si Si O O O Si O Si O Si O O O O O Si Si Si O O Si Si O Si O Si O Si O O O Si O O O Si O Hf Hf O O Hf O Hf Hf O O Hf O O Hf O O O O O Hf Hf Hf O O O O O O Hf O Hf O O O Hf O Hf O Hf Hf Hf O O Hf O O O O O O Hf O O O O O O O O Hf O O O Hf Hf O O Hf Hf O O Sn Sn O Sn O Sn O O O O Sn O Nb O O O Sn O O O O O O Nb O", "tags": "0111001010010010101010111001010000101100101101000110011100100100110111011222112211222222211111112221222212221112211111212111122211211221212221111111111111111111111111111", "positions_angstrom": [[5.513, 0.102, 5.35], [7.36, 6.603, 14.028], [5.298, 4.542, 15.245], [4.071, 8.397, 10.343], [1.048, 9.253, 6.113], [4.401, 6.578, 8.238], [4.348, 3.474, 9.484], [0.268, 1.223, 5.308], [9.374, 0.734, 9.542], [9.171, 1.807, 7.294], [7.974, 6.078, 5.18], [4.887, 4.819, 12.205], [6.774, 4.021, 6.159], [9.333, 6.546, 7.922], [8.83, 3.752, 12.856], [2.059, 8.61, 8.427], [1.515, 7.453, 10.9], [5.366, 3.629, 8.24], [9.258, 6.735, 9.505], [2.837, 3.448, 8.8], [4.221, 8.115, 8.8], [8.251, 4.642, 5.959], [7.689, 2.361, 10.886], [6.379, 8.969, 13.26], [6.184, 3.847, 12.54], [6.03, 10.327, 8.364], [4.247, 4.987, 6.196], [6.656, 0.252, 9.782], [10.263, 1.562, 8.447], [0.895, 6.086, 11.465], [8.074, 7.434, 7.367], [4.642, 2.486, 5.941], [9.298, 1.867, 5.674], [9.106, 3.44, 5.237], [9.847, 6.25, 11.889], [2.879, 0.58, 5.848], [8.033, 0.834, 10.444], [2.181, 4.553, 13.744], [4.71, 0.629, 7.823], [7.489, 8.835, 5.253], [0.958, 9.455, 12.645], [4.408, 0.924, 6.233], [1.66, 5.755, 12.834], [3.34, 1.506, 11.378], [7.22, 0.104, 7.31], [7.639, 3.698, 11.762], [5.75, 8.758, 8.126], [9.016, 5.047, 7.348], [2.831, 7.26, 6.292], [4.503, 2.108, 10.392], [2.669, 0.156, 10.755], [1.318, 0.357, 6.229], [1.547, 7.996, 7.019], [1.612, 3.457, 9.908], [4.523, 4.663, 10.619], [2.73, 7.075, 16.898], [7.268, 7.373, 5.934], [4.265, 6.544, 6.616], [8.357, 10.479, 11.756], [5.257, 3.793, 6.628], [1.049, 0.831, 7.766], [6.582, 7.34, 12.84], [5.643, 7.14, 5.974], [7.098, 10.354, 5.698], [2.128, 2.625, 11.239], [3.648, 4.204, 13.112], [0.276, 7.023, 7.302], [0.436, 9.233, 14.174], [7.497, 7.422, 11.492], [0.293, 2.864, 9.223], [8.124, 0.929, 5.036], [8.572, 6.365, 10.907], [9.646, 5.388, 15.475], [0.438, 1.876, 23.533], [0.439, 7.131, 23.531], [5.691, 3.03, 23.955], [4.151, 9.288, 18.415], [5.307, 3.255, 18.818], [9.192, 8.281, 23.956], [9.19, 9.716, 22.427], [0.449, 0.492, 19.726], [3.48, 2.27, 19.216], [2.184, 8.279, 23.957], [7.438, 7.133, 23.536], [7.438, 0.627, 21.947], [3.938, 0.627, 21.944], [2.189, 4.466, 22.434], [5.689, 8.281, 23.964], [9.189, 5.839, 23.905], [5.976, 4.566, 20.17], [9.147, 7.231, 19.466], [2.19, 10.153, 20.37], [5.831, 8.569, 17.426], [0.756, 6.453, 16.095], [7.363, 0.521, 19.831], [1.06, 10.418, 15.108], [7.442, 3.353, 22.14], [3.939, 5.878, 21.949], [0.442, 5.87, 21.952], [9.208, 10.045, 20.282], [0.44, 3.344, 22.142], [3.938, 7.129, 23.536], [5.686, 0.589, 23.901], [2.188, 9.714, 22.426], [0.357, 7.98, 17.376], [0.439, 8.594, 22.133], [2.191, 5.837, 23.906], [5.69, 4.47, 22.43], [0.959, 3.498, 14.003], [7.54, 5.918, 15.857], [6.238, 7.304, 18.96], [5.688, 9.718, 22.432], [9.192, 4.468, 22.433], [7.401, 6.0, 19.744], [5.637, 6.814, 16.35], [9.244, 4.699, 20.165], [2.1, 3.568, 18.476], [5.727, 9.826, 20.384], [2.187, 3.026, 23.962], [8.117, 2.21, 19.075], [3.939, 3.352, 22.145], [2.05, 2.53, 16.758], [1.904, 4.611, 20.251], [4.061, 0.366, 19.847], [7.728, 4.962, 17.893], [9.188, 0.586, 23.9], [3.94, 8.601, 22.147], [0.438, 0.62, 21.948], [1.719, 7.559, 19.702], [1.819, 0.056, 18.03], [7.438, 5.88, 21.952], [9.883, 0.053, 17.905], [0.716, 1.118, 16.62], [9.189, 3.029, 23.96], [5.687, 5.839, 23.904], [7.752, 3.822, 15.276], [7.439, 1.883, 23.529], [0.496, 6.066, 19.875], [7.438, 8.601, 22.145], [2.187, 0.584, 23.898], [3.938, 1.879, 23.53], [9.225, 3.603, 18.351], [2.364, 5.215, 15.252], [1.178, 4.932, 10.379], [6.109, 2.753, 15.274], [8.032, 10.489, 13.637], [7.295, 9.799, 18.168], [4.75, 10.086, 13.938], [9.861, 2.762, 16.529], [2.272, 8.589, 18.154], [9.301, 9.216, 14.334], [0.449, 2.36, 19.056], [6.338, 1.026, 14.221], [7.988, 7.708, 16.712], [4.047, 5.657, 16.324], [7.793, 4.952, 10.762], [9.579, 3.362, 14.584], [3.875, 4.542, 17.943], [5.698, 1.691, 19.95], [0.565, 5.059, 17.991], [9.064, 8.702, 18.076], [0.876, 7.765, 14.678], [3.537, 8.774, 13.036], [5.831, 2.332, 17.134], [9.14, 1.562, 14.339], [3.92, 1.123, 12.866], [5.007, 9.571, 15.789], [2.473, 8.951, 11.53], [5.255, 6.386, 12.534]]}, "structure_after_r2SCAN": {"cell_angstrom": [10.5, 10.5, 29.0], "elements": "O O O O O O Si O O O O Si O Si O O O O O O Si Si O O O Si O O Si Si O O Si O O O Si Si O O O Si O Si O Si O O O O O Si Si Si O O Si Si O Si O Si O Si O O O Si O O O Si O Hf Hf O O Hf O Hf Hf O O Hf O O Hf O O O O O Hf Hf Hf O O O O O O Hf O Hf O O O Hf O Hf O Hf Hf Hf O O Hf O O O O O O Hf O O O O O O O O Hf O O O Hf Hf O O Hf Hf O O Sn Sn O Sn O Sn O O O O Sn O Nb O O O Sn O O O O O O Nb O", "tags": "0111001010010010101010111001010000101100101101000110011100100100110111011222112211222222211111112221222212221112211111212111122211211221212221111111111111111111111111111", "positions_angstrom": [[5.513, 0.102, 5.35], [7.498, 6.557, 13.905], [5.532, 4.581, 15.115], [4.131, 8.413, 10.325], [1.048, 9.253, 6.113], [4.401, 6.578, 8.238], [4.352, 3.458, 9.474], [0.268, 1.223, 5.308], [9.394, 0.668, 9.494], [9.171, 1.807, 7.294], [7.974, 6.078, 5.18], [5.005, 4.774, 12.162], [6.774, 4.021, 6.159], [9.333, 6.546, 7.922], [8.983, 3.647, 12.72], [2.059, 8.61, 8.427], [1.633, 7.385, 10.861], [5.366, 3.629, 8.24], [9.326, 6.75, 9.496], [2.837, 3.448, 8.8], [4.239, 8.117, 8.784], [8.251, 4.642, 5.959], [7.739, 2.336, 10.774], [6.434, 8.919, 13.201], [6.314, 3.802, 12.485], [6.03, 10.327, 8.364], [4.247, 4.987, 6.196], [6.658, 0.219, 9.785], [10.263, 1.562, 8.447], [0.968, 6.052, 11.443], [8.074, 7.434, 7.367], [4.642, 2.486, 5.941], [9.298, 1.867, 5.674], [9.106, 3.44, 5.237], [9.929, 6.267, 11.889], [2.879, 0.58, 5.848], [8.06, 0.79, 10.394], [2.315, 4.432, 13.66], [4.71, 0.629, 7.823], [7.489, 8.835, 5.253], [0.944, 9.396, 12.511], [4.408, 0.924, 6.233], [1.77, 5.63, 12.766], [3.361, 1.485, 11.351], [7.22, 0.104, 7.31], [7.757, 3.653, 11.67], [5.75, 8.758, 8.126], [9.016, 5.047, 7.348], [2.831, 7.26, 6.292], [4.519, 2.092, 10.367], [2.682, 0.157, 10.703], [1.318, 0.357, 6.229], [1.547, 7.996, 7.019], [1.616, 3.435, 9.904], [4.587, 4.644, 10.595], [2.891, 7.047, 16.676], [7.268, 7.373, 5.934], [4.265, 6.544, 6.616], [8.402, 10.444, 11.703], [5.257, 3.793, 6.628], [1.049, 0.831, 7.766], [6.664, 7.31, 12.769], [5.643, 7.14, 5.974], [7.098, 10.354, 5.698], [2.16, 2.624, 11.237], [3.803, 4.109, 13.078], [0.276, 7.023, 7.302], [0.494, 9.134, 14.049], [7.558, 7.419, 11.416], [0.284, 2.84, 9.251], [8.124, 0.929, 5.036], [8.659, 6.363, 10.893], [9.813, 5.258, 15.314], [0.651, 1.759, 23.324], [0.652, 7.014, 23.322], [5.904, 2.912, 23.745], [4.324, 9.176, 18.266], [5.498, 3.176, 18.608], [9.405, 8.163, 23.747], [9.402, 9.598, 22.218], [0.653, 0.397, 19.524], [3.68, 2.189, 19.025], [2.396, 8.161, 23.748], [7.651, 7.015, 23.327], [7.651, 0.509, 21.737], [4.151, 0.509, 21.735], [2.402, 4.348, 22.225], [5.902, 8.163, 23.754], [9.402, 5.721, 23.695], [6.18, 4.458, 19.975], [9.359, 7.112, 19.29], [2.388, 10.031, 20.155], [6.012, 8.506, 17.314], [0.899, 6.353, 15.944], [7.566, 0.421, 19.638], [1.214, 10.28, 14.956], [7.655, 3.236, 21.93], [4.152, 5.76, 21.74], [0.655, 5.752, 21.742], [9.417, 9.912, 20.064], [0.653, 3.226, 21.933], [4.151, 7.011, 23.326], [5.899, 0.471, 23.692], [2.4, 9.596, 22.217], [0.552, 7.883, 17.232], [0.652, 8.476, 21.924], [2.404, 5.719, 23.696], [5.903, 4.352, 22.221], [1.123, 3.353, 13.907], [7.674, 5.825, 15.715], [6.462, 7.233, 18.82], [5.901, 9.6, 22.223], [9.405, 4.35, 22.224], [7.605, 5.894, 19.567], [5.809, 6.777, 16.235], [9.453, 4.581, 19.97], [2.302, 3.466, 18.264], [5.933, 9.734, 20.163], [2.4, 2.908, 23.753], [8.335, 2.093, 18.874], [4.152, 3.234, 21.936], [2.262, 2.411, 16.555], [2.101, 4.488, 20.044], [4.26, 0.289, 19.658], [7.882, 4.838, 17.725], [9.4, 0.469, 23.691], [4.152, 8.483, 21.938], [0.651, 0.502, 21.739], [1.965, 7.413, 19.507], [2.023, -0.03, 17.826], [7.65, 5.762, 21.743], [10.088, -0.055, 17.707], [0.902, 1.025, 16.429], [9.402, 2.911, 23.75], [5.9, 5.721, 23.695], [7.911, 3.735, 15.135], [7.652, 1.765, 23.32], [0.708, 5.951, 19.686], [7.651, 8.483, 21.936], [2.4, 0.466, 23.689], [4.151, 1.761, 23.321], [9.416, 3.506, 18.17], [2.513, 5.112, 15.158], [1.166, 4.909, 10.336], [6.233, 2.743, 15.043], [8.116, 10.428, 13.578], [7.511, 9.72, 17.953], [4.814, 10.053, 13.862], [10.049, 2.662, 16.367], [2.451, 8.51, 17.991], [9.369, 9.151, 14.284], [0.659, 2.256, 18.845], [6.423, 0.998, 14.054], [8.222, 7.566, 16.57], [4.213, 5.636, 16.168], [7.9, 4.942, 10.725], [9.731, 3.277, 14.454], [4.061, 4.48, 17.755], [5.908, 1.589, 19.694], [0.754, 4.959, 17.796], [9.263, 8.604, 17.922], [0.929, 7.651, 14.51], [3.558, 8.774, 12.988], [5.953, 2.278, 16.888], [9.254, 1.469, 14.243], [3.962, 1.102, 12.828], [5.149, 9.545, 15.696], [2.512, 8.937, 11.468], [5.341, 6.341, 12.498]]}, "run_times": ["melt and quench of 2 cells with the learned potential PET-MAD, 64 runs (169 atoms): 3,264 to 5,570 s each on 4 vCPUs (AMD EPYC, Intel Xeon).", "r²SCAN relaxation, 126 runs (169 atoms): 157 to 1,310 s each on 16 vCPUs (AMD EPYC, Intel Xeon).", "HSE06 single point, 3 runs (169 atoms): 434 to 859 s each on 16 vCPUs (AMD EPYC, Intel Xeon)."]}